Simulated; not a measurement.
{"formula": "CsP4N7", "space_group": "Pnma", "property": "band gap", "method": {"name": "HSE06, without phonons or spin–orbit coupling, but for the values that name the coupling", "program": "dft"}, "notes": ["HSE06's band edges were sought on its k-mesh, at points where the ground state's bands lie at or near their edges, and where its own levels pointed to a narrower gap. So a place that symmetry doesn't fix is usually taken from those bands, and is only rough.", "Coordinates of k are in the reciprocal axes of the conventional cell."], "caution": "The crystal's structure or ground state is in some doubt; see the notes after the results.", "values": {"band_gap_eV": 5.22, "gap_type": "indirect", "valence_top_at": "zone-boundary point k = (0.5, 0, 0.5)", "conduction_bottom_at": "near k = (0, 0, 0.33)", "least_direct_gap_eV": 5.26, "least_direct_gap_at": "near k = (0, 0, 0.36)", "band_gap_with_spin_orbit_eV": 5.22}, "structure": {"cell": {"a": 10.003, "b": 12.46, "c": 4.727}, "sites": [["Cs", "4c", 0.144, 0.25, 0.2222], ["P", "8d", 0.0886, 0.6292, 0.2169], ["P", "8d", 0.1573, 0.5005, 0.7252], ["N", "4c", 0.3791, 0.25, 0.7954], ["N", "8d", 0.0577, 0.0958, 0.6806], ["N", "8d", 0.117, 0.605, 0.8908], ["N", "8d", 0.2019, 0.5456, 0.3915]], "relaxed_in": "r²SCAN", "starting_structure": "a calculated one from the Materials Project"}, "ground_state": {"method": "r²SCAN", "program": "dft", "energy_above_hull_meV_per_atom": 0, "band_gap_eV": 4.33, "magnetic_order": "none"}, "notes_on_the_results": {"notes": ["Spin–orbit coupling doesn't change the gap in r²SCAN on this structure, and so is taken not to change HSE06's.", "The remaining notes are on the crystal's structure and ground state.", "Learned potentials relaxed some other structures of this formula and put them higher, and DFT didn't calculate them, so one may still be lower."], "on_the_method": {"known_error": "In our tests on crystals other than halides to which it gave 4 to 6 eV, HSE06 missed 14 measured band gaps by 0.4 eV on average, nearly always too narrow, and 28 edges of absorption by as much, either way."}}, "run_times": {"this_property": ["HSE06 single point with band energies (48 atoms, 8 k-points, bands at 3 k-points): 6.3 min on 16 vCPUs (Intel Xeon).", "r²SCAN+SOC single point with band energies (48 atoms, 16 k-points, with a search for the band edges): 54 min on 16 vCPUs (AMD EPYC).", "Together these used 16 vCPU-hours.", "Of these, the runs added for a study of the band edges with spin–orbit coupling used 14 vCPU-hours."]}}